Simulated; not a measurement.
{"material": "amorphous SiO₂/largely crystalline HfO₂ with an oxide layer of 50% La and 50% U", "family": "dipole layers between amorphous silica and largely crystalline hafnia", "design": {"dopant": "U", "codopant": "La", "share": 50}, "added_cations_1e14_per_cm2": {"La": 3.63, "U": 3.63}, "method": "Learned potentials made this structure. NEP89 quenched the two films, and PET-MAD relaxed them, and then, with every mass set to 25 u, melted the middle of the stack at 5000 K, held it at 3200 K for 4.5 ps, cooled it to 1400 K in 9 ps and then to 100 K, and relaxed it. r²SCAN at 500 eV (PAW, Γ point, dipole correction) then relaxed it for up to 12 steps, towards 0.12 eV/Å. Atoms tagged 0 stayed where the potentials put them, and those tagged 2 moved as one body. The undoped stacks' and crystalline oxides' values were calculated beforehand in the DFT code, with the same PAW files. A threshold shift is the vacuum step of a blank, which is the same stack with a layer of HfO₂, less this stack's.", "check_against_measurements": "This method missed its check: for six elements, differences between mean shifts were 0.32 V off, where 0.25 was allowed and predicting no change gives 0.44. That supports a large change's direction, and not its size. The other quantities are unchecked. No measured shift was compared for U.", "limits": "There is no silicon channel, gate metal or fixed charge, and the layer was put at the interface by hand. The potentials have no explicit long-range electrostatics. PET-MAD's energies favour large dipoles more than r²SCAN's do, so it probably exaggerates differences between layers. The slab's free faces can set its gap. The melt's height is fixed by an assumed volume for each oxide, which the added thickness mostly repeats.", "note": "This is one small glass. Its step scatters from glass to glass by 0.6 to 1.2 V, depending on the layer, so only the mean of many is a prediction. A state's shares are as the DFT code divides it among the atoms, and another division would give other shares.", "zero_of_the_shifts": "The blank only adds HfO₂ to HfO₂, which should shift nothing, yet its vacuum step lies 0.26 ± 0.05 V from that of the stack with no layer, for an unknown cause. So the zero of these shifts is unsure by about that much, and those from the blank were mostly more negative than the measured ones.", "threshold_shift_of_all_cells_V": {"mean": -0.339, "standard_error": 0.064, "cells": 125, "mean_from_the_stack_with_no_layer": -0.081}, "r2SCAN": {"vacuum_step_hafnia_less_silica_eV": 0.115, "slab_gap_eV": 0.837, "highest_filled_state_shares": {"O": 0.96, "Si": 0.0, "Hf": 0.04, "La": 0.0, "U": 0.0}, "lowest_empty_state_shares": {"O": 0.1, "Si": 0.0, "Hf": 0.0, "La": 0.0, "U": 0.9}, "threshold_shift_V": -1.723, "largest_force_left_eV_per_angstrom": 0.717, "dopants": {"La": {"effective_coordination_number": 6.2, "oxygen_bond_angstrom": 2.494, "share_of_its_oxygens_on_Si": 0.17, "share_of_its_oxygens_on_Hf": 0.79}, "U": {"effective_coordination_number": 4.3, "oxygen_bond_angstrom": 1.986, "share_of_its_oxygens_on_Si": 0.33, "share_of_its_oxygens_on_Hf": 0.5}}, "Si_O_Si_bridges": 43, "oxygens_on_one_Si": 10, "O_O_bonds": 0}, "structure_from_the_learned_potentials": {"cell_angstrom": [10.5, 10.5, 30.0], "elements": "O O O Si O Si O Si O O O Si Si O Si O Si O O Si O O O Si Si O O O Si Si O Si O Si O Si O Si O Si O O Si O Si O O O O Si O O O O O O O O O O Si O Si O Si O O O O O Si O Hf Hf O Hf O O O O O O Hf O Hf Hf O Hf O Hf O O O O O Hf Hf Hf O O Hf O Hf O O O O Hf Hf O O O Hf O O O Hf O O Hf O O O Hf O O O O O O Hf O Hf O O O Hf O O Hf O O Hf O La La O O O O O O O O O U O O O U La O La O O O U O O U", "tags": "11101001101000111110100100000011100101010110010010110101001111001000111022211212212212111122111211121212112121212212112221222121211121221212122111111111111111111111111111", "positions_angstrom": [[2.564, 5.791, 9.987], [2.869, 0.803, 12.833], [5.886, 6.123, 10.18], [3.048, 6.274, 8.5], [4.25, 5.354, 17.064], [3.704, 4.766, 6.034], [3.866, 1.414, 7.545], [6.199, 0.607, 11.117], [9.165, 8.933, 13.178], [5.513, 8.206, 5.42], [5.337, 8.671, 14.458], [8.765, 9.824, 6.352], [5.03, 0.634, 8.362], [2.208, 0.648, 5.596], [2.478, 9.97, 11.982], [7.556, 10.213, 10.895], [5.64, 7.257, 9.004], [9.773, 0.663, 12.018], [8.75, 1.564, 9.754], [8.962, 6.721, 6.544], [8.288, 6.845, 11.43], [8.94, 5.704, 7.823], [10.147, 10.12, 5.508], [1.888, 5.294, 11.385], [7.987, 1.631, 8.339], [7.657, 6.452, 5.573], [0.04, 3.918, 8.98], [5.44, 9.821, 7.47], [5.764, 9.775, 5.863], [8.961, 4.293, 8.62], [4.977, 0.399, 9.995], [9.051, 0.208, 10.633], [0.848, 1.542, 9.612], [3.611, 1.467, 5.944], [2.461, 5.691, 5.431], [6.628, 8.047, 15.284], [8.666, 0.412, 7.542], [7.839, 3.404, 11.201], [1.766, 6.825, 7.678], [0.992, 10.404, 9.246], [6.324, 6.992, 7.617], [7.903, 4.262, 9.831], [6.794, 7.24, 11.002], [6.371, 1.542, 8.412], [6.106, 6.777, 6.012], [7.929, 2.828, 14.271], [8.414, 3.063, 7.69], [5.112, 5.533, 5.608], [2.171, 9.988, 10.322], [1.471, 6.856, 6.069], [6.551, 8.345, 9.784], [10.067, 9.775, 9.789], [4.819, 0.511, 5.268], [2.901, 5.295, 12.664], [8.879, 8.308, 6.948], [6.032, 7.796, 12.28], [3.632, 4.993, 7.655], [3.628, 3.132, 5.622], [1.11, 9.391, 12.658], [9.518, 3.16, 11.424], [10.261, 10.106, 13.193], [7.655, 7.008, 14.556], [1.202, 9.896, 6.014], [1.726, 8.403, 5.535], [5.128, 8.97, 12.878], [1.096, 9.805, 7.619], [4.09, 7.516, 8.698], [7.354, 10.024, 5.536], [7.16, 4.411, 12.267], [1.481, 3.674, 11.193], [0.333, 2.972, 10.277], [10.402, 6.494, 5.802], [4.217, 9.427, 24.298], [9.473, 9.422, 24.31], [5.363, 0.674, 24.732], [3.271, 0.703, 18.2], [4.272, 3.902, 19.46], [0.437, 2.422, 22.914], [9.86, 0.389, 19.649], [5.689, 5.926, 22.913], [5.359, 4.176, 24.728], [9.303, 5.677, 20.023], [4.213, 5.923, 24.298], [8.219, 2.422, 22.727], [5.24, 2.454, 20.662], [1.554, 0.674, 23.196], [1.396, 0.744, 21.118], [6.57, 0.238, 16.845], [1.48, 1.946, 18.563], [8.915, 3.632, 17.389], [0.44, 9.424, 22.915], [8.214, 5.925, 22.727], [3.985, 1.14, 19.92], [7.294, 9.928, 18.59], [10.132, 8.471, 16.955], [1.549, 7.672, 23.192], [3.427, 4.871, 14.484], [0.477, 2.278, 20.24], [7.013, 7.574, 20.97], [2.923, 0.678, 24.671], [7.49, 5.759, 20.715], [0.116, 7.668, 24.726], [0.648, 6.789, 16.547], [5.359, 7.674, 24.729], [5.626, 10.487, 12.498], [5.419, 0.852, 15.251], [8.177, 0.674, 24.689], [0.875, 9.436, 20.301], [4.214, 2.423, 24.3], [4.717, 9.952, 17.526], [2.962, 5.92, 22.709], [10.107, 8.05, 19.631], [1.55, 4.172, 23.193], [2.968, 9.435, 22.71], [9.232, 2.886, 19.268], [5.694, 9.427, 22.919], [5.642, 4.261, 18.054], [3.909, 2.395, 17.011], [2.92, 4.175, 24.666], [9.471, 2.419, 24.31], [0.434, 5.921, 22.91], [9.736, 5.509, 17.186], [8.174, 7.674, 24.684], [6.805, 4.174, 23.209], [0.116, 4.171, 24.728], [6.025, 7.5, 16.695], [2.967, 2.422, 22.71], [9.253, 4.986, 13.877], [2.92, 7.676, 24.661], [6.943, 5.544, 18.737], [7.943, 1.111, 19.469], [2.03, 9.625, 18.685], [9.468, 5.92, 24.309], [7.086, 4.029, 16.49], [8.173, 4.173, 24.683], [8.223, 9.432, 22.728], [0.656, 6.23, 20.168], [0.12, 0.671, 24.73], [1.626, 7.713, 21.092], [6.809, 0.675, 23.213], [6.531, 4.06, 21.152], [5.693, 2.424, 22.92], [6.804, 7.675, 23.21], [1.696, 6.374, 18.409], [8.202, 7.771, 18.332], [0.018, 0.282, 16.864], [4.782, 3.281, 14.32], [10.379, 0.53, 14.497], [0.281, 7.156, 14.576], [3.627, 8.846, 12.289], [5.403, 5.658, 14.402], [2.752, 7.872, 16.267], [1.183, 4.181, 20.533], [6.756, 2.144, 11.274], [0.564, 6.124, 11.828], [9.486, 6.864, 13.157], [8.194, 1.44, 17.239], [4.746, 7.451, 19.202], [2.277, 3.054, 14.554], [3.949, 7.678, 17.649], [10.416, 2.94, 13.934], [1.935, 5.32, 15.746], [2.363, 4.074, 17.861], [6.718, 1.022, 21.02], [7.492, 9.358, 15.813], [6.373, 2.425, 18.845], [3.634, 1.569, 14.879], [10.317, 2.865, 16.297], [2.371, 0.497, 16.065], [6.853, 4.362, 14.33]]}, "structure_after_r2SCAN": {"cell_angstrom": [10.5, 10.5, 30.0], "elements": "O O O Si O Si O Si O O O Si Si O Si O Si O O Si O O O Si Si O O O Si Si O Si O Si O Si O Si O Si O O Si O Si O O O O Si O O O O O O O O O O Si O Si O Si O O O O O Si O Hf Hf O Hf O O O O O O Hf O Hf Hf O Hf O Hf O O O O O Hf Hf Hf O O Hf O Hf O O O O Hf Hf O O O Hf O O O Hf O O Hf O O O Hf O O O O O O Hf O Hf O O O Hf O O Hf O O Hf O La La O O O O O O O O O U O O O U La O La O O O U O O U", "tags": "11101001101000111110100100000011100101010110010010110101001111001000111022211212212212111122111211121212112121212212112221222121211121221212122111111111111111111111111111", "positions_angstrom": [[2.594, 5.764, 9.983], [2.947, 0.664, 12.733], [5.885, 5.995, 10.091], [3.048, 6.274, 8.5], [4.223, 4.708, 16.687], [3.704, 4.766, 6.034], [3.866, 1.414, 7.545], [6.213, 0.501, 11.1], [9.184, 8.834, 13.121], [5.513, 8.206, 5.42], [5.305, 8.44, 14.375], [8.765, 9.824, 6.352], [5.03, 0.634, 8.362], [2.208, 0.648, 5.596], [2.511, 9.845, 11.894], [7.57, 10.141, 10.806], [5.629, 7.203, 9.001], [9.788, 0.574, 11.957], [8.749, 1.545, 9.752], [8.962, 6.721, 6.544], [8.333, 6.716, 11.325], [8.94, 5.704, 7.823], [10.147, 10.12, 5.508], [1.958, 5.194, 11.381], [7.987, 1.631, 8.339], [7.657, 6.452, 5.573], [0.04, 3.918, 8.98], [5.44, 9.821, 7.47], [5.764, 9.775, 5.863], [8.961, 4.293, 8.62], [4.98, 0.353, 9.982], [9.056, 0.154, 10.579], [0.85, 1.506, 9.573], [3.611, 1.467, 5.944], [2.461, 5.691, 5.431], [6.583, 7.739, 15.166], [8.666, 0.412, 7.542], [7.887, 3.277, 11.175], [1.766, 6.825, 7.678], [0.994, 10.373, 9.222], [6.324, 6.992, 7.617], [7.919, 4.189, 9.835], [6.81, 7.062, 10.957], [6.371, 1.542, 8.412], [6.106, 6.777, 6.012], [8.076, 2.608, 13.984], [8.414, 3.063, 7.69], [5.112, 5.533, 5.608], [2.189, 9.922, 10.25], [1.471, 6.856, 6.069], [6.55, 8.244, 9.816], [10.069, 9.732, 9.729], [4.819, 0.511, 5.268], [2.976, 5.1, 12.644], [8.879, 8.308, 6.948], [6.024, 7.564, 12.238], [3.632, 4.993, 7.655], [3.628, 3.132, 5.622], [1.132, 9.291, 12.564], [9.569, 3.093, 11.41], [10.292, 10.016, 13.108], [7.64, 6.774, 14.366], [1.202, 9.896, 6.014], [1.726, 8.403, 5.535], [5.13, 8.765, 12.796], [1.096, 9.805, 7.619], [4.09, 7.516, 8.698], [7.354, 10.024, 5.536], [7.182, 4.334, 12.198], [1.539, 3.59, 11.139], [0.35, 2.936, 10.251], [10.402, 6.494, 5.802], [4.781, 8.861, 23.875], [10.038, 8.856, 23.887], [5.928, 0.108, 24.309], [3.408, 0.225, 18.101], [4.49, 3.388, 19.34], [1.002, 1.856, 22.49], [10.069, -0.177, 19.455], [6.254, 5.36, 22.49], [5.924, 3.611, 24.304], [9.547, 4.849, 19.256], [4.777, 5.358, 23.874], [8.784, 1.856, 22.304], [5.464, 1.912, 20.46], [2.119, 0.108, 22.772], [1.751, 0.161, 20.73], [6.688, -0.05, 16.755], [1.644, 1.422, 18.352], [8.975, 3.659, 17.513], [1.005, 8.858, 22.492], [8.779, 5.36, 22.303], [4.288, 0.544, 19.742], [7.404, 9.518, 18.411], [10.333, 8.245, 17.019], [2.114, 7.107, 22.768], [3.542, 4.608, 14.479], [0.67, 1.736, 20.121], [7.44, 6.986, 20.504], [3.488, 0.113, 24.248], [7.834, 5.134, 20.283], [0.681, 7.102, 24.302], [0.694, 6.535, 16.395], [5.924, 7.108, 24.306], [5.66, 10.28, 12.442], [5.639, 0.592, 15.1], [8.742, 0.108, 24.266], [1.051, 8.836, 20.101], [4.779, 1.858, 23.877], [4.828, 9.497, 17.33], [3.527, 5.355, 22.286], [10.193, 7.38, 19.734], [2.115, 3.606, 22.77], [3.533, 8.869, 22.287], [9.478, 2.353, 19.108], [6.259, 8.861, 22.495], [5.608, 3.6, 17.766], [4.149, 1.941, 16.928], [3.484, 3.609, 24.243], [10.036, 1.854, 23.887], [0.999, 5.355, 22.487], [9.543, 5.493, 16.791], [8.739, 7.109, 24.26], [7.369, 3.609, 22.786], [0.681, 3.605, 24.305], [5.971, 7.061, 16.518], [3.532, 1.856, 22.286], [9.324, 4.864, 13.828], [3.485, 7.11, 24.238], [7.072, 4.875, 18.413], [8.219, 0.677, 19.221], [2.316, 9.011, 18.495], [10.033, 5.354, 23.886], [7.229, 3.577, 16.27], [8.738, 3.607, 24.26], [8.788, 8.866, 22.304], [0.814, 5.657, 20.017], [0.685, 0.105, 24.307], [2.025, 7.141, 20.669], [7.374, 0.109, 22.79], [6.966, 3.431, 20.757], [6.258, 1.858, 22.496], [7.369, 7.109, 22.787], [1.678, 5.817, 18.184], [8.275, 7.448, 18.168], [0.13, 0.018, 16.744], [4.898, 2.975, 14.153], [10.473, 0.437, 14.407], [0.284, 7.139, 14.459], [3.636, 8.687, 12.179], [5.485, 5.375, 14.305], [2.874, 7.473, 16.122], [1.426, 3.615, 20.312], [6.771, 2.038, 11.294], [0.617, 6.005, 11.822], [9.499, 6.755, 13.078], [8.422, 0.972, 17.04], [4.843, 7.002, 19.061], [2.439, 2.767, 14.76], [4.001, 7.322, 17.554], [10.578, 2.907, 14.01], [1.811, 5.058, 15.451], [2.251, 3.561, 17.461], [7.001, 0.472, 20.713], [7.499, 8.966, 15.752], [6.493, 1.818, 18.495], [3.834, 1.254, 14.77], [10.424, 2.89, 16.392], [2.594, 0.147, 15.879], [6.967, 4.104, 14.233]]}, "run_times": ["melt and quench of 2 cells with the learned potential PET-MAD, 64 runs (170 atoms): 2,102 to 7,234 s each on 4 vCPUs (AMD EPYC, Intel Xeon).", "r²SCAN relaxation, 128 runs (170 atoms): 391 to 4,549 s each on 16 vCPUs (AMD EPYC, Intel Xeon).", "HSE06 single point, 4 runs (170 atoms): 601 to 2,364 s each on 16 vCPUs (AMD EPYC, Intel Xeon)."]}